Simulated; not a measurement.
{"formula": "LaNb7O19", "space_group": "P321", "property": "core-level binding energy in X-ray photoemission", "of": {"line": "Nb 3d5/2"}, "method": {"name": "HSE06 without the valence electrons' spin–orbit coupling, with a core electron taken out of one atom in a supercell of 162 atoms, and the valence electrons relaxed (ΔSCF)", "program": "dft", "known_error": "In our tests without moments, this calculation in HSE06 put 15 measured lines of elements past Ti too low by 0.4 to 2.8 eV, so only differences between one element's crystals should be set against measurements."}, "notes": ["The hole leaves the supercell charged. The DFT code adds 0.23 eV for its periodic images, with the electrons' permittivity of 5.8 to 6.0 that it gives in r²SCAN.", "Counted from the valence band's top, an energy tells as much of that top as of the atom's charge, and a spectrum that is counted from the Fermi level would lie higher.", "The sites of Nb are numbered as the structure lists them, and a value without a site is the mean over its atoms.", "The energies are the calculation's own, with no measured line to set their scale. In the supercell, the DFT code's search for a lower state of the electrons was off. Satellites, vibrations and surfaces are left out.", "The remaining notes are on the crystal's structure and ground state.", "The gap in r²SCAN is typically 20 to 30% too narrow, by our tests."], "values": {"binding_energy_from_the_valence_band_top_eV": 203.43, "binding_energy_from_the_valence_band_top_by_site_eV": {"Nb1": 203.47, "Nb2": 203.6, "Nb3": 203.39, "Nb4": 203.34}, "counted_from": "the valence band's top"}, "structure": {"cell": {"a": 6.255, "c": 20.11}, "sites": [["La", "2d", "1/3", "2/3", 0.1537], ["Nb", "2d", "1/3", "2/3", 0.8414], ["Nb", "3e", 0.6448, 0, 0], ["Nb", "3f", 0.359, 0, 0.5], ["Nb", "6g", 0.0004, 0.359, 0.3124], ["O", "2d", "1/3", "2/3", 0.0226], ["O", "2d", "1/3", "2/3", 0.2854], ["O", "2d", "1/3", "2/3", 0.511], ["O", "2d", "1/3", "2/3", 0.6821], ["O", "3e", 0.2429, 0, 0], ["O", "3f", 0.757, 0, 0.5], ["O", "6g", -0.0002, 0.7546, 0.6927], ["O", "6g", 0.0347, 0.4133, 0.4032], ["O", "6g", 0.0537, 0.4287, 0.7907], ["O", "6g", 0.0575, 0.6206, 0.9058]], "relaxed_in": "r²SCAN", "starting_structure": "a measured one from the Crystallography Open Database"}, "ground_state": {"method": "r²SCAN", "program": "dft", "energy_above_hull_meV_per_atom": 0, "magnetic_order": "none"}, "notes_on_the_results": {"notes": ["The same calculation in plain r²SCAN gives a mean of 205.13 eV. Part of that difference is the core's own, and alike in all of the element's crystals."]}, "run_times": {"this_property": ["HSE06 single point (54 atoms, 12 k-points): 65 s on 16 vCPUs (AMD EPYC).", "r²SCAN DFPT permittivity and Born charges with their ground state (54 atoms, 36 k-points, further k-points of its own for the field's response): 61 s on 16 vCPUs (AMD EPYC).", "pydefect, image-charge correction: 2 s on 4 vCPUs (Intel Xeon).", "HSE06 ΔSCF core-level binding energy from a ground state and a spin-polarised core-hole run, 4 runs (162 atoms, 4 k-points): 62 min to 1.9 h each on 32 vCPUs, summing to 6.0 h.", "r²SCAN single point (54 atoms, 12 k-points): 20 s on 4 vCPUs (AMD EPYC).", "r²SCAN ΔSCF core-level binding energy from a ground state and a spin-polarised core-hole run, 4 runs (162 atoms, 4 k-points): 3.8 to 6.5 min each on 16 vCPUs (AMD EPYC), summing to 21 min.", "Together these used 200 vCPU-hours."]}}